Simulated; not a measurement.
{"formula": "Fr3PtO4", "space_group": "I4/mmm", "property": "band gap", "method": {"name": "HSE06, without phonons or spin–orbit coupling", "program": "dft", "known_error": "In our one test on a magnet of a 4d or 5d metal HSE06's gap was about 2 eV wider than the measured one, and in 44 magnetic insulators of 3d metals it missed by 0.7 eV on average."}, "notes": ["Whether the gap is direct is judged in the zone of the magnetic cell, which is twice as large as the crystal's primitive cell and folds its bands.", "Spin–orbit coupling, which is left out, may change this gap.", "The remaining notes are on the crystal's structure and ground state.", "Nearly all the compounds of Fr from which the hull is built are copies of like elements' compounds, so a missing competing phase is likelier than usual.", "The magnetic orders were compared without spin–orbit coupling, which is strong on Pt, and can change which is lowest.", "r²SCAN can choose the wrong magnetic order, or give one to a crystal that really has none."], "values": {"band_gap_eV": 2.0, "gap_type": "indirect", "least_direct_gap_eV": 2.04, "band_gap_with_spin_orbit_eV": null, "sizes_of_the_largest_moments_within_atomic_spheres_μB": {"Pt": 0.9, "O": 0.4}}, "structure": {"cell": {"a": 6.982, "c": 8.053}, "sites": [["Fr", "2a", 0, 0, 0], ["Fr", "4d", 0, 0.5, 0.25], ["Pt", "2b", 0, 0, 0.5], ["O", "8h", 0.3087, 0.3087, 0]], "relaxed_in": "r²SCAN", "starting_structure": "a guess, made by putting other elements into another crystal's structure, with its cell estimated from like compounds, by learned potentials and a fit to DFT's volumes"}, "ground_state": {"method": "r²SCAN", "program": "dft", "energy_above_hull_meV_per_atom": 0, "band_gap_eV": 0.85, "band_gap_with_spin_orbit_eV": 0.77, "magnetic_order": "antiferromagnetic"}, "notes_on_the_results": {"notes": ["HSE06 with spin–orbit coupling isn't set up here for magnets. The change that the coupling makes in r²SCAN would leave a gap of 1.92 eV, but what it does to this partly filled shell there needn't hold in HSE06."]}, "run_times": {"this_property": ["HSE06 single point with band energies (16 atoms, 8 k-points, bands at 3 k-points, spin-polarised): 22 s on 32 vCPUs (Intel Xeon)."]}}